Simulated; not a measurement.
{"formula": "NaV3O7", "space_group": "C2", "property": "electric field gradients and quadrupole couplings", "method": {"name": "r²SCAN+U (U = 1 eV on V)", "program": "dft", "known_error": "In our tests on 74 crystals, none a known magnet or with a U, 83 quadrupole couplings lay typically 10% from the measured ones, but small ones can be far off, and in four salts with nearly degenerate d orbitals Fe's Mössbauer splittings were mostly 1.6 to 3 times too large."}, "notes": ["The gradients are for atoms at rest. Vzz is the tensor's principal value of largest size. A coupling is the size of eQVzz/h, for the isotope's tabulated quadrupole moment Q (Stone, IAEA, INDC(NDS)-0833, 2021). A site's number counts its element's sites in the structure's order.", "The gradients are those of the magnetic state, whose order, uneven filling of the orbitals or slight distortion can give a site a gradient or an asymmetry that the structure's symmetry forbids. Where it makes a site's atoms differ, the largest is given. An NQR line leaves out the hyperfine field of that order, which would split it.", "The remaining notes are on the crystal's structure and ground state.", "In our tests on oxides, the gap in r²SCAN with a U missed measured ones by 0.5 eV on average, and was about as often too wide as too narrow.", "r²SCAN+U can choose the wrong magnetic order, or give one to a crystal that really has none."], "caution": "Some of these results are doubtful; see the notes after them.", "values": {"sites": {"Na": {"Vzz_1e21_V_per_m2": 1.59, "asymmetry": 0.54, "Vzz_axis": "at 74° to its shortest bond (to O)", "isotope": "23Na", "quadrupole_coupling_size_MHz": 4.01, "highest_NQR_line_MHz": 2.1}, "V1": {"Vzz_1e21_V_per_m2": 7.81, "asymmetry": 0.05, "isotope": "51V", "quadrupole_coupling_size_MHz": 9.82, "highest_NQR_line_MHz": 2.1}, "V2": {"Vzz_1e21_V_per_m2": 4.02, "asymmetry": 0.67, "isotope": "51V", "quadrupole_coupling_size_MHz": 5.05, "highest_NQR_line_MHz": 1.03}, "O1": {"Vzz_1e21_V_per_m2": 3.6, "asymmetry": 0.33, "isotope": "17O", "quadrupole_coupling_size_MHz": 2.23, "highest_NQR_line_MHz": 0.656}, "O2": {"Vzz_1e21_V_per_m2": 3.22, "asymmetry": 0.23, "isotope": "17O", "quadrupole_coupling_size_MHz": 1.99, "highest_NQR_line_MHz": 0.592}, "O3": {"Vzz_1e21_V_per_m2": 3.06, "asymmetry": 0.93, "isotope": "17O", "quadrupole_coupling_size_MHz": 1.9, "highest_NQR_line_MHz": 0.508}, "O4": {"Vzz_1e21_V_per_m2": -3.02, "asymmetry": 0.91, "isotope": "17O", "quadrupole_coupling_size_MHz": 1.87, "highest_NQR_line_MHz": 0.502}}}, "structure": {"cell": {"a": 7.155, "b": 8.337, "c": 4.782, "beta": 102.83}, "sites": [["Na", "2a", 0, 0, 0], ["V", "2a", 0, 0.6146, 0], ["V", "4c", 0.2089, 0.2675, 0.4163], ["O", "2b", 0, 0.1784, 0.5], ["O", "4c", 0.1216, 0.7867, 0.2746], ["O", "4c", 0.1474, 0.4449, 0.2537], ["O", "4c", 0.2197, 0.6376, 0.8127]], "relaxed_in": "r²SCAN+U (U = 1 eV on V)", "starting_structure": "a calculated one from the Open Quantum Materials Database"}, "ground_state": {"method": "r²SCAN+U", "program": "dft", "energy_above_hull_meV_per_atom": 9, "magnetic_order": "ferromagnetic"}, "notes_on_the_results": {"notes": ["Where the asymmetry is near 1, Vzz's sign and axis say little.", "The remaining notes are on the crystal's structure and ground state.", "The electrons with a U may settle in several states, and this is the lowest that a search found in this cell."]}, "run_times": {"this_property": ["r²SCAN+U single point with electric field gradients (11 atoms, 384 k-points, spin-polarised): 62 s on 16 vCPUs (Intel Xeon)."]}}